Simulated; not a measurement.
{"formula": "Hf2Cr3Mn", "space_group": "C2/m", "property": "electric field gradients and quadrupole couplings", "method": {"name": "r²SCAN", "program": "dft", "known_error": "In our tests on 74 crystals, none a known magnet or with a U, 83 quadrupole couplings lay typically 10% from the measured ones, but small ones can be far off, and in four salts with nearly degenerate d orbitals Fe's Mössbauer splittings were mostly 1.6 to 3 times too large."}, "notes": ["The gradients are for atoms at rest. Vzz is the tensor's principal value of largest size. A coupling is the size of eQVzz/h, for the isotope's tabulated quadrupole moment Q (Stone, IAEA, INDC(NDS)-0833, 2021). A site's number counts its element's sites in the structure's order.", "Spin–orbit coupling is left out, which can move the gradients at and beside Hf. In our tests it moved some heavy elements' by next to nothing, and Bi's in Bi₂Se₃ by over half.", "The gradients are those of the magnetic state, whose order, uneven filling of the orbitals or slight distortion can give a site a gradient or an asymmetry that the structure's symmetry forbids. Where it makes a site's atoms differ, the largest is given. An NQR line leaves out the hyperfine field of that order, which would split it.", "The remaining notes are on the crystal's structure and ground state.", "r²SCAN puts the magnetic metals Cr, Fe and Co too low in energy beside many of their compounds, so one that has been made can seem unstable, most of all where that element is among its competing phases.", "A non-collinear magnetic order, of which none was calculated, may be lower.", "r²SCAN can give a metal moments that are too large, or that the real one lacks, and can choose the wrong order."], "caution": "Some of these results are doubtful; see the notes after them.", "values": {"sites": {"Hf": {"Vzz_1e21_V_per_m2": -1.78, "asymmetry": 0.46, "isotope": "177Hf", "quadrupole_coupling_size_MHz": 145, "highest_NQR_line_MHz": 30.5}, "Cr1": {"Vzz_1e21_V_per_m2": -1.62, "asymmetry": 0.89, "isotope": "53Cr", "quadrupole_coupling_size_MHz": 5.87, "highest_NQR_line_MHz": 3.3}, "Cr2": {"Vzz_1e21_V_per_m2": -2.21, "asymmetry": 0.4, "isotope": "53Cr", "quadrupole_coupling_size_MHz": 8.02, "highest_NQR_line_MHz": 4.12}, "Mn": {"Vzz_1e21_V_per_m2": -2.91, "asymmetry": 0.37, "Vzz_axis": "along c (towards a neighbouring Cr)", "isotope": "55Mn", "quadrupole_coupling_size_MHz": 23.2, "highest_NQR_line_MHz": 6.8}}}, "structure": {"cell": {"a": 8.68, "b": 5.278, "c": 5.245, "beta": 127.17}, "sites": [["Hf", "4i", 0.3747, 0, 0.6243], ["Cr", "2a", 0, 0, 0], ["Cr", "4e", 0.25, 0.25, 0], ["Mn", "2c", 0, 0, 0.5]], "relaxed_in": "r²SCAN", "starting_structure": "a calculated one from the Alexandria database"}, "ground_state": {"method": "r²SCAN", "program": "dft", "energy_above_hull_meV_per_atom": 61, "magnetic_order": "ferrimagnetic"}, "notes_on_the_results": {"notes": ["By Löwdin's projections, Mn's d orbitals hold 5.69 electrons, and dxy + dx²−y² − (dxz + dyz)/2 − dz² is −0.06, with z along the axis of Vzz. These counts move charge from anions to cations, so they compare only between sites with like neighbours, and to about 0.03 electron. A positive imbalance makes Vzz more positive, but uneven p orbitals, which aren't counted, often outweigh it.", "At Hf, Cr1 and Cr2, a coarser mesh of k-points may change the gradient by up to a quarter, or by 0.04 × 10²¹ V/m² where it is small.", "Where the asymmetry is near 1, Vzz's sign and axis say little.", "The remaining notes are on the crystal's structure and ground state.", "The crystal's relaxation began in space group R-3m with 6 atoms in the primitive cell, and didn't keep that symmetry."]}, "run_times": {"this_property": ["r²SCAN single point with electric field gradients, 2 runs (6 atoms, spin-polarised): 86 s (2,000 k-points) and 2.7 min (16×16×16 k-mesh) on 16 vCPUs (AMD EPYC).", "r²SCAN single point (6 atoms, 945 k-points, spin-polarised): 31 s on 16 vCPUs (AMD EPYC).", "Together these used 74 vCPU-minutes."]}}